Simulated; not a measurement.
{"material": "P4₂/n Zr₃Ge(100) on Pm-3m TiIr₃(100)", "family": "joints between two conductors", "design": {"substrate": "TiIr3", "film": "Zr3Ge", "fit": 1}, "method": "One abrupt interface between two stoichiometric slabs in vacuum, at 0 K, with the film strained to the substrate. Indices are on the axes of each space group's standard setting. Each crystal was relaxed beforehand in r²SCAN+rVV10 in VASP. The learned potential PET-MAD ranked its faces and endings, and with D3 chose the arrangement, and but for magnetic metals and some other magnets set the film's thinning and inner displacements and each slab's far face, which DFT holds as they are. r²SCAN+rVV10 in our DFT code (PAW, 480 eV, dipole correction) relaxed up to 6 Å on each side of the interface, and the same atoms of each slab alone, for up to three pairs of endings. The values are those of the pair with the highest work of separation less the cost of its two cuts, which is the potential's less what the bare slabs gain in DFT.", "check_against_measurements": {"summary": "The works were compared with published values for 30 pairs. The 6 pairs of solid elements, whose values rest on estimated surface energies, were 0.27 J/m² off (root mean square), but the 24 of a metal on a carbide, nitride or boride, mostly measured as liquid drops and then raised by 28% (the median by which the solid metals' calculated surface energies exceed their liquids' measured surface tensions), were 1.3 J/m² too high on average, and their differences hardly beat predicting none (1.15 against 1.26 J/m²). The work functions of 41 faces, nearly all of elements, were 0.31 eV off, and 0.11 eV too low on average. Works between other compounds, and the distance, are unchecked. About a fifth of the library was added after this comparison: most of its magnets, ordered alloys and semimetals, every crystal of over 24 atoms, and those with Pr, Nd or a noble gas.", "properties": {"work of separation": {"bar": "missed, with an error in a change of 1.18 J/m², against a bar of 0.45 and 1.44 for predicting no change", "least_change_taken_as_resolved": "1.45 J/m²"}, "contact potential": {"bar": "missed, with an error in a change of 0.41 eV, against a bar of 0.30 and 0.82 for predicting no change", "least_change_taken_as_resolved": "0.45 eV"}}}, "warnings": ["Only those faces of Zr₃Ge that have small cells were tried, so it may have one of lower energy.", "Nothing tests how far the two crystals would react in time, or whether this interface could be grown. Other faces, endings or oxygen contents can give very different values."], "substrate": {"formula": "TiIr3", "space_group": "Pm-3m", "lattice_lengths_A": [3.841, 3.841, 3.841], "face": "(100)", "cells_in_the_ending": 1, "outer_planes_before_relaxing": "Ir₂, TiIr at 1.9 Å", "on_the_relaxed_bare_face": "each element's outermost atom lies at a depth of 0.0 Å for Ir and 1.8 Å for Ti", "bare_work_function_eV": 5.15}, "film": {"formula": "Zr3Ge", "space_group": "P4_2/n", "lattice_lengths_A": [11.079, 11.079, 5.46], "face": "(100)", "cells_in_the_ending": 1, "outer_planes_before_relaxing": "ZrGe, Zr₂ at 0.7 Å, Zr at 1.3 Å, ZrGe at 1.8 Å", "on_the_relaxed_bare_face": "each element's outermost atom lies at a depth of 0.0 Å for Ge and 0.0 Å for Zr", "note": "The lattice lengths are the unstrained crystal's, and the bare levels the strained film's.", "bare_work_function_eV": 3.6}, "fit": "1 cell of Zr₃Ge(100) on 4 of TiIr₃(100), with [001] along [011], in 59.0 Å² and 96 atoms; the film is strained by −0.5% and −1.9% in the plane and +1.1% along its normal", "values": {"work_of_separation_J_per_m2": 5.25, "shortest_distance_across_A": 2.47, "contact_potential_eV": -1.54}, "standard_errors": {"work_of_separation_J_per_m2": 0.08, "contact_potential_eV": 0.09, "shortest_distance_across_A": 0.02}, "definitions": {"work_of_separation_J_per_m2": "The energy to part the interface into two relaxed slabs, with the film still strained.", "shortest_distance_across_A": "The shortest distance between an atom of the substrate and one of the film.", "contact_potential_eV": "The film's work function less the substrate's, on the bare faces that join.", "standard_errors": "Rough allowances for tied endings, a field in a slab, charge in r²SCAN's bands or a semimetal's gap on the k-mesh. They aren't statistical, and leave out the method's own error."}, "search": ["the learned potential PET-MAD, with D3's dispersion, relaxed 48 placings of 6 pairs of endings, and has a work of separation of 5.34 J/m² for this one", "TiIr₃ ends, before relaxing and in one cell of its face, in Ir₂, TiIr at 1.9 Å", "Zr₃Ge ends, before relaxing and in one cell of its face, in ZrGe, Zr₂ at 0.7 Å, Zr at 1.3 Å, ZrGe at 1.8 Å"], "other_endings": ["in the same DFT with Zr₃Ge ending in Zr₂, Zr at 0.6 Å, ZrGe at 1.2 Å, Zr at 1.5 Å, which ranks 0.17 J/m² behind: contact potential −1.72 eV and work of separation 5.10 J/m², with a bare work function of 3.43 eV for Zr₃Ge and Zr–Ir nearest across (its joined cell's furthest atom, of Zr, moved 0.62 Å)", "in the same DFT with Zr₃Ge ending in ZrGe, ZrGe at 0.8 Å, Zr₂ at 1.5 Å, Zr at 2.0 Å, which ranks 0.28 J/m² behind: contact potential −1.28 eV and work of separation 4.99 J/m², with a bare work function of 3.87 eV for Zr₃Ge and Ge–Ir nearest across (its joined cell's furthest atom, of Ir, moved 1.52 Å; less sure, for a rearranged joined cell)", "another pair of endings ties with the first, in this ranking or in the potential's alone, so its values could have come first"], "bonding": "shortest distance across 2.47 Å (Ge–Ir, the film's atom first); contacts within 1.17 times their covalent radii and 0.7 Å of both atoms' shortest: Ge–Ir 6.8 per nm² at 2.47–2.81 Å, Zr–Ir 32.2 per nm² at 2.51–3.21 Å", "structure": {"cell_A": [[3.841, 3.841, 0.0], [-7.682, 7.682, 0.0], [0.0, 0.0, 40.32]], "symbols": "Ti Ir Ir Ir Ti Ir Ir Ir Ti Ir Ir Ir Ti Ir Ir Ir Ti Ir Ir Ir Ti Ir Ir Ir Ti Ir Ir Ir Ti Ir Ir Ir Ti Ir Ir Ir Ti Ir Ir Ir Ti Ir Ir Ir Ti Ir Ir Ir Zr Ge Zr Zr Zr Zr Ge Zr Zr Ge Zr Zr Zr Zr Ge Zr Zr Ge Zr Zr Zr Zr Ge Zr Zr Ge Zr Zr Zr Zr Ge Zr Zr Ge Zr Zr Zr Zr Ge Zr Zr Ge Zr Zr Zr Zr Ge Zr", "substrate_atoms": 48, "positions_from_the_learned_potential_A": [[-3.84, 3.84, 6.74], [-1.92, 5.76, 6.64], [-3.84, 5.76, 8.53], [-1.92, 3.84, 8.53], [-0.0, 7.68, 10.52], [-1.92, 5.76, 10.46], [-3.84, 5.76, 12.39], [-1.91, 3.84, 12.38], [-3.77, 3.84, 14.33], [-1.91, 5.75, 14.32], [-3.86, 5.87, 16.1], [-1.83, 3.82, 16.33], [-3.84, 7.68, 6.74], [-5.76, 5.76, 6.64], [-3.84, 9.6, 8.53], [-1.92, 7.68, 8.53], [-3.84, 7.68, 10.52], [-1.92, 9.6, 10.46], [-3.86, 9.61, 12.39], [-1.91, 7.68, 12.39], [-3.86, 7.71, 14.2], [-1.96, 9.62, 14.33], [-3.87, 9.54, 16.27], [-1.95, 7.72, 16.12], [-7.68, 7.68, 6.74], [-5.76, 9.6, 6.64], [0.0, 1.92, 8.53], [-5.76, 7.68, 8.53], [3.84, 3.84, 10.52], [-5.76, 9.6, 10.46], [0.01, 1.91, 12.39], [-5.78, 7.69, 12.38], [3.82, 3.82, 14.33], [-5.8, 9.56, 14.37], [-0.07, 1.84, 16.26], [-5.77, 7.65, 16.28], [0.0, 3.84, 6.74], [-1.92, 1.92, 6.64], [0.0, 5.76, 8.53], [1.92, 3.84, 8.53], [-0.0, 3.84, 10.52], [1.92, 5.76, 10.46], [0.01, 5.76, 12.39], [1.92, 3.83, 12.4], [0.0, 3.83, 14.32], [-1.91, 1.94, 14.32], [0.07, 5.8, 16.13], [1.9, 3.8, 16.24], [-2.07, 2.76, 33.67], [-0.61, 5.03, 33.68], [-2.85, 8.91, 32.94], [-3.2, 5.76, 32.78], [1.32, 3.44, 32.5], [-5.56, 8.02, 32.11], [-0.47, 1.42, 31.93], [-0.49, 6.95, 31.68], [-1.32, 4.01, 30.92], [-5.2, 5.63, 30.76], [-4.07, 10.49, 30.56], [-3.14, 7.47, 30.07], [1.46, 5.21, 29.74], [0.96, 1.89, 29.52], [-1.1, 5.94, 28.94], [-3.58, 4.5, 28.79], [-5.72, 6.61, 28.22], [-4.29, 9.09, 28.05], [-0.65, 3.5, 27.58], [2.72, 3.99, 27.31], [-2.75, 7.06, 26.94], [0.33, 6.16, 26.51], [-4.59, 5.0, 26.21], [-6.22, 8.88, 26.09], [-3.31, 9.71, 25.33], [-1.09, 2.07, 25.2], [-2.17, 4.75, 24.91], [0.91, 3.86, 24.47], [-4.56, 6.92, 24.1], [-1.19, 7.41, 23.83], [-5.24, 9.51, 23.37], [0.04, 0.46, 23.19], [-2.09, 2.53, 22.56], [-0.7, 4.9, 22.45], [-2.8, 9.12, 22.09], [-3.37, 5.56, 21.7], [1.49, 3.5, 21.25], [-5.44, 8.03, 20.98], [-0.3, 1.46, 20.52], [-0.78, 6.87, 20.61], [-1.31, 3.97, 19.8], [-5.39, 5.62, 19.75], [-3.48, 10.94, 18.44], [-3.75, 7.66, 18.31], [1.66, 5.4, 18.33], [1.39, 2.16, 18.34], [-1.66, 5.82, 17.89], [-3.94, 4.21, 18.0]], "relaxed_positions_A": [[-3.84, 3.84, 6.74], [-1.92, 5.76, 6.64], [-3.84, 5.76, 8.53], [-1.92, 3.84, 8.53], [-0.0, 7.68, 10.52], [-1.92, 5.76, 10.46], [-3.84, 5.76, 12.38], [-1.92, 3.84, 12.39], [-3.79, 3.84, 14.32], [-1.91, 5.74, 14.33], [-3.85, 5.87, 16.13], [-1.81, 3.81, 16.36], [-3.84, 7.68, 6.74], [-5.76, 5.76, 6.64], [-3.84, 9.6, 8.53], [-1.92, 7.68, 8.53], [-3.84, 7.68, 10.52], [-1.92, 9.6, 10.46], [-3.85, 9.6, 12.39], [-1.91, 7.68, 12.39], [-3.85, 7.71, 14.21], [-1.94, 9.62, 14.33], [-3.85, 9.55, 16.25], [-1.94, 7.72, 16.15], [-7.68, 7.68, 6.74], [-5.76, 9.6, 6.64], [0.0, 1.92, 8.53], [-5.76, 7.68, 8.53], [3.84, 3.84, 10.52], [-5.76, 9.6, 10.46], [-0.0, 1.91, 12.38], [-5.78, 7.69, 12.39], [3.83, 3.83, 14.29], [-5.8, 9.59, 14.38], [-0.05, 1.79, 16.29], [-5.76, 7.65, 16.26], [0.0, 3.84, 6.74], [-1.92, 1.92, 6.64], [0.0, 5.76, 8.53], [1.92, 3.84, 8.53], [-0.0, 3.84, 10.52], [1.92, 5.76, 10.46], [0.01, 5.76, 12.39], [1.91, 3.84, 12.4], [0.0, 3.82, 14.31], [-1.91, 1.95, 14.34], [0.06, 5.8, 16.17], [1.92, 3.8, 16.29], [-2.09, 2.74, 33.73], [-0.64, 5.02, 33.74], [-2.88, 8.89, 32.99], [-3.22, 5.75, 32.84], [1.29, 3.42, 32.56], [-5.58, 8.0, 32.16], [-0.5, 1.41, 31.99], [-0.52, 6.93, 31.73], [-1.35, 4.0, 30.98], [-5.23, 5.62, 30.82], [-4.1, 10.48, 30.62], [-3.17, 7.45, 30.13], [1.43, 5.19, 29.8], [0.93, 1.88, 29.57], [-1.13, 5.92, 29.0], [-3.6, 4.48, 28.85], [-5.75, 6.59, 28.27], [-4.32, 9.07, 28.1], [-0.68, 3.48, 27.64], [2.69, 3.98, 27.37], [-2.78, 7.04, 27.0], [0.3, 6.15, 26.56], [-4.62, 4.99, 26.27], [-6.25, 8.87, 26.14], [-3.34, 9.7, 25.39], [-1.12, 2.06, 25.25], [-2.2, 4.74, 24.96], [0.88, 3.84, 24.53], [-4.59, 6.9, 24.15], [-1.22, 7.4, 23.88], [-5.27, 9.49, 23.42], [0.01, 0.45, 23.25], [-2.14, 2.52, 22.64], [-0.73, 4.88, 22.5], [-2.82, 9.13, 22.17], [-3.4, 5.51, 21.76], [1.45, 3.48, 21.27], [-5.42, 8.02, 21.02], [-0.32, 1.42, 20.58], [-0.78, 6.84, 20.63], [-1.39, 3.94, 19.84], [-5.45, 5.61, 19.77], [-3.52, 10.96, 18.45], [-3.77, 7.72, 18.33], [1.56, 5.39, 18.4], [1.28, 2.24, 18.4], [-1.68, 5.83, 17.93], [-3.94, 4.24, 18.03]], "largest_force_eV_per_A": 0.038}, "run_times": ["structure search with the learned potential PET-MAD and D3 (96 atoms): 243 s on 16 vCPUs (AMD EPYC).", "r²SCAN+rVV10 relaxation of a slab in our DFT code, 7 runs (48 to 96 atoms): 54 to 442 s each on 16 vCPUs (AMD EPYC, Intel Xeon).", "r²SCAN+rVV10 single point of a slab in our DFT code, 7 runs (48 to 96 atoms): 40 to 319 s each on 16 vCPUs (AMD EPYC, Intel Xeon)."]}